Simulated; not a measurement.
{"formula": "CaYO2(O2)", "space_group": "Cm", "property": "electric field gradients and quadrupole couplings", "method": {"name": "r²SCAN", "program": "dft", "known_error": "In our tests on 74 crystals, none a known magnet or with a U, 83 quadrupole couplings lay typically 10% from the measured ones, but small ones can be far off, and in four salts with nearly degenerate d orbitals Fe's Mössbauer splittings were mostly 1.6 to 3 times too large."}, "notes": ["The gradients are for atoms at rest. Vzz is the tensor's principal value of largest size. A coupling is the size of eQVzz/h, for the isotope's tabulated quadrupole moment Q (Stone, IAEA, INDC(NDS)-0833, 2021). A site's number counts its element's sites in the structure's order.", "The gradients are those of the magnetic state, whose order, uneven filling of the orbitals or slight distortion can give a site a gradient or an asymmetry that the structure's symmetry forbids. Where it makes a site's atoms differ, the largest is given. An NQR line leaves out the hyperfine field of that order, which would split it.", "The remaining notes are on the crystal's structure and ground state.", "Where the moments lie on non-metals, the gap in r²SCAN can be far narrower than a hybrid functional's.", "r²SCAN can choose the wrong magnetic order, or give one to a crystal that really has none."], "caution": "Some of these results are doubtful; see the notes after them.", "values": {"sites": {"Ca": {"Vzz_1e21_V_per_m2": 2.89, "asymmetry": 0.4, "isotope": "43Ca", "quadrupole_coupling_size_MHz": 2.85, "highest_NQR_line_MHz": 0.601}, "Y": {"Vzz_1e21_V_per_m2": -3.75, "asymmetry": 0.29}, "O1": {"Vzz_1e21_V_per_m2": -1.16, "asymmetry": 0.0, "Vzz_axis": "towards a neighbouring Ca", "isotope": "17O", "quadrupole_coupling_size_MHz": 0.718, "highest_NQR_line_MHz": 0.215}, "O2": {"Vzz_1e21_V_per_m2": -0.67, "asymmetry": 0.29, "Vzz_axis": "at 26° to its shortest bond (to Y)", "isotope": "17O", "quadrupole_coupling_size_MHz": 0.414, "highest_NQR_line_MHz": 0.122}, "O3": {"Vzz_1e21_V_per_m2": -24.7, "asymmetry": 0.82, "Vzz_axis": "at 90° to its shortest bond (to O)", "isotope": "17O", "quadrupole_coupling_size_MHz": 15.3, "highest_NQR_line_MHz": 4.16}, "O4": {"Vzz_1e21_V_per_m2": -23.7, "asymmetry": 0.93, "Vzz_axis": "at 90° to its shortest bond (to O)", "isotope": "17O", "quadrupole_coupling_size_MHz": 14.7, "highest_NQR_line_MHz": 3.93}}}, "structure": {"cell": {"a": 6.779, "b": 3.711, "c": 6.678, "beta": 96.44}, "sites": [["Ca", "2a", 0, 0, 0], ["Y", "2a", 0.3694, 0, 0.4048], ["O", "2a", 0.0413, 0, 0.3717], ["O", "2a", 0.3343, 0, 0.0804], ["O", "2a", 0.598, 0, 0.7319], ["O", "2a", 0.7768, 0, 0.6678]], "relaxed_in": "r²SCAN", "starting_structure": "a calculated one from the Alexandria database"}, "ground_state": {"method": "r²SCAN", "program": "dft", "energy_above_hull_meV_per_atom": 104, "magnetic_order": "antiferromagnetic"}, "notes_on_the_results": {"notes": ["By Löwdin's projections, O1's p orbital along the axis of Vzz holds 1.71 electrons, and the two across it 1.66 each on average; O3's p orbital along the axis of Vzz holds 1.88 electrons, and the two across it 1.27 each on average; O4's p orbital along the axis of Vzz holds 1.88 electrons, and the two across it 1.29 each on average. These counts move charge from anions to cations, so they compare only between sites with like neighbours, and to about 0.03 electron. In our tests such counts followed large changes of a gradient, but not always those of about 10%.", "Where the asymmetry is near 1, Vzz's sign and axis say little."]}, "run_times": {"this_property": ["r²SCAN single point with electric field gradients (12 atoms, 250 k-points, spin-polarised): 15 s on 16 vCPUs (AMD EPYC).", "r²SCAN single point (12 atoms, 250 k-points, spin-polarised): 15 s on 16 vCPUs (AMD EPYC).", "Together these used 8.0 vCPU-minutes."]}}